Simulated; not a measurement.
{"formula": "ZnSiP2", "space_group": "I-42d", "property": "the electronic and static permittivities, Born charges and optical vibrations at Γ", "method": {"name": "the dielectric response, starting from the crystal as relaxed in B3LYP", "program": "our DFT code", "run_in": "B3LYP", "by_quantity": ["birefringence: B3LYP, of the electrons alone, at long wavelengths; in size", "refractive index: B3LYP, of the electrons alone, at long wavelengths"], "in_general": "Perturbation theory gives the electronic permittivity and, except in most magnets, the Born charges. Where it can't take the ground state's functional, another stands in. Harmonic vibrations give the ions' part. Against measurements, r²SCAN's electronic permittivity was typically 5% off (HSE06's 2%), at worst 31% high or 66% low, and the top frequency 3%. Across 120 crystals, r²SCAN's static permittivity was typically 4% off below 20, and 21% above. Our DFT code gives the electrons' response and force constants. A repeat uses VASP. Our own scripts take slopes where runs give only forces or Berry phases, impose symmetry and sum rules, find the modes, and apply Gonze and Lee's formulas.", "caveats": ["Our DFT code calculated the response to a field and the vibrations at Γ by perturbation theory in B3LYP, for the relaxed crystal. The force constants come from a coarser k-mesh than usual, and are corrected by the change that r²SCAN shows between the two. The field's k-mesh was a little too coarse. So the response is corrected by two thirds of the change that r²SCAN shows from that mesh to a converged one, since HSE06's electronic permittivity changed by about that share in our tests."]}, "values": {"electronic_permittivity": 8.78, "static_permittivity": 10.8, "refractive_index": 2.963, "birefringence": 0.006, "lowest_optical_vibration_at_Γ_in_cm⁻¹": 112, "highest_vibration_at_Γ_without_the_longitudinal_shift_in_cm⁻¹": 476, "highest_vibration_at_Γ_with_the_longitudinal_shift_in_cm⁻¹": 503}, "structure": {"cell": {"a": 5.463, "c": 10.585}, "sites": [["Zn", "4a", 0, 0, 0], ["Si", "4b", 0, 0, 0.5], ["P", "8d", 0.2708, 0.25, 0.125]], "relaxed_in": "B3LYP", "starting_structure": "a calculated one from the Open Quantum Materials Database"}, "notes_on_the_results": {"notes": ["Our DFT code calculated the response to a field and the vibrations at Γ by perturbation theory in B3LYP, for the relaxed crystal. The force constants come from a coarser k-mesh than usual, and are corrected by the change that r²SCAN shows between the two. The field's k-mesh was a little too coarse. So the response is corrected by two thirds of the change that r²SCAN shows from that mesh to a converged one, since HSE06's electronic permittivity changed by about that share in our tests. Uncorrected, its mean is 8.65.", "Electronic permittivity ε∞, with the ions held: 8.77 in the plane of a and b and 8.80 along c, with a mean of 8.78. Well below the gap and above the vibrations, the mean gives a refractive index of 2.963, and the birefringence is 0.006, with the higher index for a field along c.", "Born charges in e, as means over directions: Zn +1.84 (principal values +1.61, +1.95 and +1.95), Si +2.13, P −1.98.", "Static permittivity, with the ions free and the cell held: 10.8 in the plane of a and b and 10.6 along c, with a mean of 10.8. Of the 1.99 that the ions add to the mean, 0.64 comes from the vibration at 476 cm⁻¹ (kinetic energy 58% Si and 42% P), 0.36 from that at 186 cm⁻¹ (43% Zn, 30% P and 28% Si) and 0.30 from that at 338 cm⁻¹ (83% P and 12% Zn). The polar vibrations' mean frequency, weighted by what each adds and taken over inverse squares, is 303 cm⁻¹. That leaves out those under 186 cm⁻¹, which together add only 0.04.", "Optical vibrations at Γ, without the longitudinal shift, in cm⁻¹: 112* (×2), 134, 149*, 186* (×2), 260* (×2), 310* (×2), 317, 326, 334, 338*, 376, 441* (×2), 447, 474*, 476* (×2). Those marked * are infrared-active. The lowest one's kinetic energy is 79% Zn and 18% P, and the highest one's 58% Si and 42% P. With the field that a long polar wave brings, the highest frequency in any direction is 503 cm⁻¹."]}, "run_times": {"this_calculation": ["Our DFT code, B3LYP DFPT Γ-point phonons with their ground state (8 atoms, 75 k-points): 6.6 min on 16 vCPUs (Intel Xeon).", "Our DFT code, r²SCAN DFPT Γ-point phonons with their ground state, 2 runs (8 atoms): 19 s (75 k-points) and 20 s (5×5×5 k-mesh) on 16 vCPUs (AMD EPYC).", "Our DFT code, B3LYP single point (8 atoms, 32 k-points): 9 s on 16 vCPUs (AMD EPYC).", "Our DFT code, B3LYP DFPT permittivity and Born charges with their ground state (8 atoms, 32 k-points): 2.2 min on 16 vCPUs (AMD EPYC).", "Our DFT code, B3LYP DFPT permittivity and Born charges with their ground state (8 atoms, 5×5×5 k-mesh): 5.8 min on 32 vCPUs (AMD EPYC).", "Our DFT code, r²SCAN DFPT permittivity and Born charges with their ground state (8 atoms, 32 k-points): 43 s on 4 vCPUs (Intel Xeon).", "Our DFT code, r²SCAN DFPT permittivity and Born charges with their ground state, 2 runs (8 atoms, 5×5×5 k-mesh): 20 s and 30 s (6×6×6 k-mesh for the field's response in a reduced basis) on 16 vCPUs (AMD EPYC).", "Together these used 5.9 vCPU-hours."]}}